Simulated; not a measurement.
{"formula": "Ti2Ni12P7", "space_group": "P-6", "property": "electric field gradients and quadrupole couplings", "method": {"name": "r²SCAN", "program": "our DFT code", "known_error": "In our tests on 74 crystals, 83 quadrupole couplings of various elements lay typically 10% from the measured ones, and within 25% four times in five, though small ones can be far off."}, "notes": ["The gradients are for atoms at rest. Vzz is the tensor's principal value of largest size. A coupling is the size of eQVzz/h, for the isotope's tabulated quadrupole moment Q (Stone, IAEA, INDC(NDS)-0833, 2021). A site's number counts its element's sites in the structure's order.", "The gradient at Ni1, Ni2, Ni3 and Ni4 is less sure than the known error says. In our repeats of gradients over 0.3 × 10²¹ V/m² that passed our other checks, our DFT code's and VASP's sizes differed by over a quarter at 17 of 48 sites of Ni and 12 of 44 of Ir, against 4% of all others."], "caution": "Some of these results are doubtful; see the notes after them.", "structure": {"cell": {"a": 8.909, "c": 3.475}, "sites": [["Ti", "1a", 0, 0, 0], ["Ti", "1d", "1/3", "2/3", 0.5], ["Ni", "3j", 0.0992, 0.3952, 0], ["Ni", "3j", 0.3897, 0.2176, 0], ["Ni", "3k", 0.0557, 0.7709, 0.5], ["Ni", "3k", 0.535, 0.1129, 0.5], ["P", "1e", "2/3", "1/3", 0], ["P", "3j", 0.0869, 0.6287, 0], ["P", "3k", 0.2492, 0.0434, 0.5]], "relaxed_in": "r²SCAN", "starting_structure": "a guess, made by putting other elements into another crystal's structure, and relaxing or resizing it with learned potentials"}, "values": {"sites": {"Ti1": {"Vzz_1e21_V_per_m2": -0.06, "asymmetry": 0.0, "Vzz_axis": "along c", "isotope": "49Ti", "quadrupole_coupling_size_MHz": 0.342, "highest_NQR_line_MHz": 0.073}, "Ti2": {"Vzz_1e21_V_per_m2": 0.0}, "Ni1": {"Vzz_1e21_V_per_m2": 2.43, "asymmetry": 0.67, "isotope": "61Ni", "quadrupole_coupling_size_MHz": 9.52, "highest_NQR_line_MHz": 5.11}, "Ni2": {"Vzz_1e21_V_per_m2": -1.42, "asymmetry": 0.8, "isotope": "61Ni", "quadrupole_coupling_size_MHz": 5.54, "highest_NQR_line_MHz": 3.05}, "Ni3": {"Vzz_1e21_V_per_m2": 2.3, "asymmetry": 0.39, "isotope": "61Ni", "quadrupole_coupling_size_MHz": 9.0, "highest_NQR_line_MHz": 4.61}, "Ni4": {"Vzz_1e21_V_per_m2": -1.51, "asymmetry": 0.87, "isotope": "61Ni", "quadrupole_coupling_size_MHz": 5.9, "highest_NQR_line_MHz": 3.3}, "P1": {"Vzz_1e21_V_per_m2": 3.83, "asymmetry": 0.0}, "P2": {"Vzz_1e21_V_per_m2": -2.1, "asymmetry": 0.88}, "P3": {"Vzz_1e21_V_per_m2": 1.01, "asymmetry": 0.01}}}, "ground_state": {"method": "r²SCAN", "program": "our DFT code", "energy_above_hull_meV_per_atom": 0, "magnetic_order": "none"}, "notes_on_the_results": {"notes": ["At Ti2, Vzz is under 0.005 in size, and is counted as zero.", "At Ni1, Ni2, Ni3, Ni4, P1, P2 and P3, a coarser mesh of k-points may change the gradient by up to a quarter, or by 0.04 × 10²¹ V/m² where it is small.", "Where the asymmetry is near 1, Vzz's sign and axis say little."]}, "run_times": {"this_property": ["Our DFT code, r²SCAN single point with electric field gradients, 2 runs (21 atoms): 26 s (504 k-points) and 56 s (882 k-points) on 16 vCPUs (AMD EPYC)."]}}